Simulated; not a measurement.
{"material": "amorphous Si₇₈Y₂₂ oxynitride with 38% N", "family": "silicate, aluminate and oxynitride glasses", "design": {"Al": 0, "Mg": 0, "Sr": 0, "La": 0, "Y": 22, "Sc": 0, "Ta": 0, "Ti": 0, "nitrogen": 38}, "nominal_atomic_percent": {"Si": 30.14, "Y": 8.5, "O": 38.05, "N": 23.32}, "method": "A learned potential (a NEP fitted to r²SCAN) cooled 16 melts of about 400 atoms from 4138 K at 7 K/ps in LAMMPS. Anions were kept from pairing in the melts, and any percentage of N in the name is of the anions. The densities and neighbours are the potential's, at 300 K, over the 16 that stayed amorphous. The mean coordination counts the anions around a cation, which lie within 2.1 Å of Si and 3 Å of Y, or 0.1 Å more for nitrogen. The neighbours are counted in the same way. The rest are means over small cells, which the potential quenched faster. r²SCAN in the DFT code relaxed the atoms without spin, in a cell whose volume the potential had set, and HSE06 was run on the result. A gap lies between a cell's highest filled and lowest empty levels at Γ, so tail and defect states count. The formation energy is from the elements' crystals and O₂ and N₂ molecules, with no correction. The quench is many orders of magnitude faster than any real melt's, and the glass has no hydrogen or pores, so a deposited film may be denser or lighter. This composition may crystallise, unmix or lose nitrogen when it is really melted.", "check_against_measurements": {"summary": "This method's density was compared with 56 measurements on bulk silicate, aluminate and oxynitride glasses, of which 23 were new after the potential's last refit. It was 4% low on average and 11% low at worst, in the only glass with Ta, and a change between two glasses was off by 3.7% (root mean square). Only one glass had Ti, and every one with nitrogen also had Mg, Sr, Sc, Y or La. The number density is the same quantity over the known mean mass, so it has the same errors. No deposited film was compared, and nor was any gap, formation energy or coordination number.", "properties": {"density": {"bar": "met", "least_change_taken_as_resolved": "8%"}, "number density": {"bar": "met", "least_change_taken_as_resolved": "8%"}}}, "density_g_per_cm3": {"mean": 3.281, "standard_error": 0.012}, "atoms_per_nm3": {"mean": 77.86, "standard_error": 0.281}, "mean_coordination": {"mean": 4.529, "standard_error": 0.007}, "formation_energy_ev_per_atom": {"mean": -2.314, "standard_error": 0.006}, "r2scan_gap_ev": {"mean": 3.35, "standard_error": 0.112}, "hse06_gap_ev": {"mean": 4.267, "standard_error": 0.107}, "each_glass_density_g_per_cm3": [3.19, 3.265, 3.269, 3.225, 3.256, 3.27, 3.264, 3.311, 3.251, 3.34, 3.258, 3.284, 3.327, 3.383, 3.313, 3.288], "neighbours": {"Si": {"O": {"number": 2.044, "distance_angstrom": 1.65}, "N": {"number": 1.962, "distance_angstrom": 1.729}}, "Y": {"O": {"number": 4.454, "distance_angstrom": 2.39}, "N": {"number": 1.93, "distance_angstrom": 2.477}}}, "small_cells": {"asked": 6, "relaxed": 6, "with_hse06": 6, "whose_relaxation_ended_early": 0, "with_crystalline_order": 0}, "run_times": ["a learned potential's quench at 7 K/ps in LAMMPS, 4 melts to a run, 4 runs (396 to 404 atoms): 3,848 to 6,528 s each on 4 vCPUs (AMD EPYC, Intel Xeon).", "a learned potential's quench of 6 small cells in LAMMPS (80 atoms): 378 s on 4 vCPUs (AMD EPYC).", "r²SCAN relaxation, 6 runs (78 to 83 atoms): 38 to 78 s each on 16 vCPUs (AMD EPYC, Intel Xeon).", "r²SCAN single point, 6 runs (78 to 83 atoms): 4 to 12 s each on 16 vCPUs (AMD EPYC, Intel Xeon).", "HSE06 single point, 6 runs (78 to 83 atoms): 10 to 25 s each on 16 vCPUs (AMD EPYC)."]}